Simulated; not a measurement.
{"material": "amorphous Si₀.₉Y₀.₁O₁.₉₅ on Ge", "family": "amorphous insulators on silicon, germanium and other cubic channels", "design": {"channel": "Ge", "host": "Si", "guest": "Y", "share": 0.1, "nitrogen": 0}, "what": "one cell of amorphous Si₀.₉Y₀.₁O₁.₉₅", "formula": "Y4O76Si35", "method": "Quenched from the melt with the learned potential PET-MAD, which also gave the vibrations, and relaxed with its cell in r²SCAN (our DFT code). The gap with vibrations is from one snapshot, so its difference from the gap at rest is noisy. A gap is at Γ. It passes over one filled level for every 20 anions, and up to as many empty ones that are spread over fewer than ten atoms. The optical permittivity is from r²SCAN in VASP.", "check_against_measurements": {"summary": "This method failed its check, against internal photoemission from one group on 12 channels and photoemission from seven groups on silicon. Between channels, a change in the insulator's conduction edge over the channel's valence edge was 0.68 eV off (root mean square), where 0.5 was allowed and predicting no change gives 0.70. A change of insulator was 0.69 eV off for electrons, against 0.64, and 0.87 for holes, against 0.92. Without silica, both were about twice as far off as predicting no change. Against internal photoemission, the conduction edges of insulators other than silica lay 0.5 eV too low on silicon, on average, and 0.5 eV too high on germanium. Barriers for holes were 0.7 eV too high on average, and Al₂O₃'s and HfO₂'s on silicon 0.9 to 2.3 eV too high. Nine of the alloy channels weren't compared, SiGe among them. The channel's gap, which the barrier for electrons subtracts, is unchecked, as are the density, the permittivity and the bonds.", "properties": {}}, "caveats": ["By our own rule, a cell is partly crystallised if its cations' strongest Bragg peak is over half a perfect crystal's. Glassy ones have 0.15 to 0.4 of it, and some lie between.", "The hybrid's gaps of these glasses can miss those of real films by about 2 eV either way. Silica's is 9.9 eV against a measured 8.9 (Afanas'ev and Stesmans, 2000)."], "quench_ps": 13.8, "partly_crystallised": false, "density_g_cm3": 2.407, "optical_permittivity_zz": 2.242, "gap_ev": {"r2scan": 5.986, "hse06": 6.467, "dielectric_dependent_pbe0": 9.235, "dielectric_dependent_pbe0_with_vibrations": 9.862}, "cations": {"Si": {"anions_around": 4.0, "median_bond_angstrom": 1.619}, "Y": {"anions_around": 6.0, "median_bond_angstrom": 2.312}}, "largest_force_left_ev_angstrom": 0.039, "structure_from_learned_potential": {"lattice_angstrom": [[12.032, 0.0, 0.0], [0.0, 12.032, 0.0], [0.0, 0.0, 12.032]], "sites_fractional": [["O", 0.3273, 0.3166, 0.3467], ["O", 0.1184, 0.3326, 0.1205], ["O", 0.7556, 0.4858, 0.4709], ["O", 0.1436, 0.6308, 0.3442], ["Si", 0.2669, 0.6763, 0.3675], ["O", 0.5362, 0.4997, 0.5072], ["O", 0.7614, 0.0096, 0.775], ["Si", 0.0125, 0.9228, 0.4445], ["Si", 0.0199, 0.425, 0.1162], ["Si", 0.3505, 0.079, 0.0593], ["O", 0.2022, 0.802, 0.9223], ["Si", 0.8147, 0.8931, 0.8096], ["Si", 0.6862, 0.6658, 0.2654], ["O", 0.6475, 0.9765, 0.9798], ["Si", 0.8975, 0.4262, 0.9649], ["O", 0.3473, 0.106, 0.3871], ["Si", 0.6202, 0.3242, 0.7473], ["Y", 0.7719, 0.8389, 0.0771], ["Si", 0.226, 0.2864, 0.0537], ["Si", 0.6161, 0.4264, 0.2052], ["O", 0.4925, 0.3949, 0.2398], ["O", 0.892, 0.1754, 0.721], ["O", 0.8961, 0.9105, 0.9187], ["O", 0.5528, 0.1592, 0.2989], ["Si", 0.6622, 0.4795, 0.9512], ["Si", 0.2489, 0.6766, 0.9161], ["O", 0.8972, 0.3666, 0.0895], ["O", 0.7498, 0.0901, 0.5727], ["O", 0.6405, 0.5387, 0.2718], ["O", 0.9657, 0.8121, 0.506], ["O", 0.5822, 0.5831, 0.9198], ["Si", 0.9534, 0.2144, 0.8348], ["O", 0.0162, 0.5072, 0.2194], ["O", 0.3435, 0.9233, 0.5894], ["O", 0.2383, 0.62, 0.0383], ["O", 0.6668, 0.948, 0.1992], ["Si", 0.3832, 0.3171, 0.6509], ["Si", 0.493, 0.6671, 0.9746], ["O", 0.2267, 0.3359, 0.9292], ["O", 0.673, 0.3982, 0.6489], ["O", 0.8672, 0.8393, 0.7016], ["O", 0.6734, 0.2015, 0.7459], ["O", 0.7877, 0.6697, 0.353], ["O", 0.5189, 0.8959, 0.799], ["Si", 0.9709, 0.0111, 0.9775], ["O", 0.2588, 0.7916, 0.434], ["O", 0.173, 0.5793, 0.5844], ["O", 0.5482, 0.7883, 0.9909], ["O", 0.2359, 0.1508, 0.0579], ["O", 0.1054, 0.4166, 0.3978], ["O", 0.4567, 0.1259, 0.9953], ["Y", 0.5951, 0.0946, 0.0984], ["Si", 0.3609, 0.381, 0.236], ["O", 0.0986, 0.9895, 0.9444], ["O", 0.4138, 0.0557, 0.1824], ["O", 0.6061, 0.7662, 0.3136], ["O", 0.488, 0.3201, 0.7323], ["O", 0.9194, 0.0202, 0.457], ["O", 0.7935, 0.5094, 0.9442], ["O", 0.1974, 0.2359, 0.5051], ["Si", 0.1855, 0.9057, 0.0052], ["Si", 0.6586, 0.2348, 0.3469], ["O", 0.446, 0.6173, 0.0899], ["Si", 0.0581, 0.5269, 0.3479], ["O", 0.1288, 0.9483, 0.5083], ["O", 0.9533, 0.9951, 0.1108], ["O", 0.4093, 0.2414, 0.5433], ["O", 0.3145, 0.7057, 0.2416], ["O", 0.1957, 0.6272, 0.8043], ["O", 0.1028, 0.4052, 0.7425], ["O", 0.1329, 0.8707, 0.1238], ["O", 0.3085, 0.9578, 0.0181], ["O", 0.9562, 0.5642, 0.4287], ["Si", 0.5979, 0.8787, 0.9007], ["Si", 0.6469, 0.4263, 0.5197], ["Si", 0.1724, 0.3139, 0.8061], ["Si", 0.3224, 0.6121, 0.1464], ["O", 0.0321, 0.9105, 0.312], ["O", 0.0866, 0.2086, 0.8251], ["Si", 0.8309, 0.5959, 0.4556], ["Si", 0.9207, 0.7493, 0.6165], ["O", 0.6423, 0.3773, 0.8678], ["Si", 0.7882, 0.0462, 0.4518], ["O", 0.9008, 0.3336, 0.8681], ["Si", 0.4491, 0.0676, 0.3137], ["O", 0.0161, 0.4888, 0.9925], ["O", 0.9217, 0.793, 0.1584], ["O", 0.3499, 0.4407, 0.599], ["Si", 0.2334, 0.8686, 0.5413], ["Y", 0.3965, 0.8033, 0.7086], ["O", 0.6305, 0.3081, 0.4539], ["Si", 0.4153, 0.5517, 0.5431], ["O", 0.7109, 0.6901, 0.1381], ["O", 0.7185, 0.8162, 0.8668], ["O", 0.632, 0.4342, 0.0732], ["O", 0.8266, 0.6641, 0.5727], ["O", 0.7171, 0.9377, 0.4134], ["O", 0.3384, 0.3155, 0.1209], ["O", 0.0138, 0.688, 0.6903], ["Si", 0.77, 0.1208, 0.7008], ["O", 0.431, 0.6517, 0.6282], ["O", 0.2994, 0.4983, 0.2132], ["O", 0.3854, 0.686, 0.8897], ["Si", 0.3125, 0.2239, 0.4466], ["Si", 0.0107, 0.8865, 0.1819], ["Si", 0.6258, 0.899, 0.32], ["O", 0.2049, 0.7854, 0.6523], ["O", 0.5061, 0.9539, 0.3526], ["O", 0.3519, 0.5897, 0.4292], ["Y", 0.1501, 0.4012, 0.5667], ["O", 0.6883, 0.3152, 0.2418], ["O", 0.2766, 0.2802, 0.724], ["O", 0.7594, 0.1481, 0.3659], ["O", 0.9211, 0.1268, 0.9345], ["Si", 0.1459, 0.6624, 0.6803]]}, "structure_after_r2scan": {"lattice_angstrom": [[12.252, 0.197, -0.131], [0.197, 12.152, 0.066], [-0.131, 0.066, 11.84]], "sites_fractional": [["O", 0.3554, 0.3252, 0.3521], ["O", 0.1139, 0.3325, 0.1247], ["O", 0.7514, 0.487, 0.4825], ["O", 0.1319, 0.6329, 0.3361], ["Si", 0.2537, 0.6734, 0.3644], ["O", 0.5293, 0.4942, 0.5008], ["O", 0.7595, 0.0111, 0.7755], ["Si", 0.009, 0.9254, 0.449], ["Si", 0.0152, 0.424, 0.1098], ["Si", 0.3376, 0.0673, 0.0731], ["O", 0.2054, 0.8013, 0.9253], ["Si", 0.8152, 0.8943, 0.8085], ["Si", 0.6826, 0.6647, 0.2708], ["O", 0.6402, 0.977, 0.9725], ["Si", 0.8991, 0.4256, 0.9508], ["O", 0.3613, 0.1151, 0.3961], ["Si", 0.6163, 0.3268, 0.7555], ["Y", 0.7608, 0.8364, 0.0777], ["Si", 0.2179, 0.2787, 0.0614], ["Si", 0.6211, 0.4333, 0.2061], ["O", 0.4998, 0.3898, 0.2095], ["O", 0.8838, 0.1728, 0.7134], ["O", 0.898, 0.9125, 0.9172], ["O", 0.5574, 0.1654, 0.2992], ["Si", 0.6693, 0.4842, 0.9496], ["Si", 0.2573, 0.6791, 0.9132], ["O", 0.8975, 0.3662, 0.0779], ["O", 0.7387, 0.0888, 0.5712], ["O", 0.6274, 0.5438, 0.2794], ["O", 0.9659, 0.8129, 0.5056], ["O", 0.5835, 0.5853, 0.9182], ["Si", 0.9541, 0.2124, 0.8228], ["O", 0.0067, 0.5091, 0.2109], ["O", 0.3414, 0.9175, 0.5762], ["O", 0.2499, 0.6158, 0.0332], ["O", 0.6575, 0.9461, 0.1967], ["Si", 0.3842, 0.3194, 0.6612], ["Si", 0.4975, 0.6717, 0.9737], ["O", 0.2143, 0.3194, 0.9319], ["O", 0.6625, 0.4034, 0.657], ["O", 0.8617, 0.8383, 0.6982], ["O", 0.67, 0.2041, 0.7474], ["O", 0.789, 0.6582, 0.3535], ["O", 0.525, 0.8922, 0.7837], ["Si", 0.9714, 0.0107, 0.9753], ["O", 0.2422, 0.788, 0.4298], ["O", 0.1676, 0.5869, 0.5799], ["O", 0.5528, 0.7904, 0.9844], ["O", 0.2271, 0.1446, 0.0753], ["O", 0.1218, 0.4204, 0.3824], ["O", 0.4334, 0.1038, 0.9929], ["Y", 0.5778, 0.0882, 0.0903], ["Si", 0.372, 0.38, 0.2308], ["O", 0.0978, 0.985, 0.9477], ["O", 0.4161, 0.0564, 0.1922], ["O", 0.6118, 0.7694, 0.3236], ["O", 0.4854, 0.3261, 0.7484], ["O", 0.9179, 0.0231, 0.4686], ["O", 0.7959, 0.5104, 0.9256], ["O", 0.2147, 0.2497, 0.5036], ["Si", 0.1776, 0.8961, 0.0152], ["Si", 0.6619, 0.2382, 0.3492], ["O", 0.4522, 0.6291, 0.0932], ["Si", 0.0558, 0.5254, 0.3389], ["O", 0.124, 0.9491, 0.5131], ["O", 0.9533, 0.9997, 0.1103], ["O", 0.4212, 0.2453, 0.5553], ["O", 0.3062, 0.704, 0.2406], ["O", 0.2044, 0.6275, 0.8024], ["O", 0.1078, 0.4049, 0.7368], ["O", 0.1144, 0.853, 0.1244], ["O", 0.294, 0.9454, 0.0511], ["O", 0.9551, 0.5425, 0.4278], ["Si", 0.5997, 0.8785, 0.8917], ["Si", 0.6434, 0.4269, 0.523], ["Si", 0.1704, 0.3069, 0.8015], ["Si", 0.3305, 0.6138, 0.1454], ["O", 0.0263, 0.9174, 0.3148], ["O", 0.0839, 0.2051, 0.8045], ["Si", 0.8345, 0.5857, 0.4593], ["Si", 0.9241, 0.7504, 0.6173], ["O", 0.6435, 0.375, 0.8786], ["Si", 0.7884, 0.0466, 0.4534], ["O", 0.9053, 0.3334, 0.8542], ["Si", 0.4598, 0.0743, 0.3223], ["O", 0.0138, 0.4858, 0.9829], ["O", 0.9058, 0.8037, 0.1697], ["O", 0.3493, 0.442, 0.6039], ["Si", 0.2292, 0.8667, 0.5378], ["Y", 0.4032, 0.8015, 0.6975], ["O", 0.6357, 0.3075, 0.4606], ["Si", 0.4116, 0.5476, 0.5408], ["O", 0.7046, 0.6901, 0.1416], ["O", 0.7229, 0.8188, 0.8672], ["O", 0.657, 0.4515, 0.0792], ["O", 0.8417, 0.6579, 0.5743], ["O", 0.7292, 0.9364, 0.4102], ["O", 0.3305, 0.3086, 0.1255], ["O", 0.0213, 0.6996, 0.6972], ["Si", 0.7634, 0.1218, 0.6999], ["O", 0.431, 0.6469, 0.6244], ["O", 0.3143, 0.4993, 0.2105], ["O", 0.3901, 0.6923, 0.8868], ["Si", 0.3299, 0.2341, 0.4516], ["Si", 0.9998, 0.8884, 0.1849], ["Si", 0.6311, 0.9005, 0.3237], ["O", 0.2102, 0.7861, 0.6528], ["O", 0.5192, 0.9621, 0.3662], ["O", 0.339, 0.586, 0.4293], ["Y", 0.1547, 0.4107, 0.5592], ["O", 0.6936, 0.3251, 0.2516], ["O", 0.2811, 0.2773, 0.7299], ["O", 0.7608, 0.1479, 0.3648], ["O", 0.9284, 0.1281, 0.9271], ["Si", 0.1496, 0.6679, 0.68]]}, "run_times": ["r²SCAN and HSE06 on the channel's crystal in our DFT code (8 atoms): 44 s on 16 vCPUs (Intel Xeon).", "melt, quench and vibrations of the glass with PET-MAD, 6 runs (115 atoms): 2,351 to 2,452 s each on 4 vCPUs (AMD EPYC).", "r²SCAN relaxation of the glass in our DFT code, 6 runs (115 atoms): 103 to 440 s each on 16 vCPUs (AMD EPYC).", "levels of the glass in our DFT code, once with HSE06 and twice with dielectric-dependent PBE0, 6 runs (115 atoms): 226 to 365 s each on 16 vCPUs (AMD EPYC).", "melt and quench of the insulator on the channel with PET-MAD, 10 runs (237 atoms): 557 to 1,557 s each on 16 vCPUs (AMD EPYC, Intel Xeon).", "r²SCAN relaxation of the stack in our DFT code, 10 runs (237 atoms): 223 to 497 s each on 16 vCPUs (AMD EPYC, Intel Xeon)."]}